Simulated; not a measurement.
{"formula": "Rb3CaHg2F9", "space_group": "P-3m1", "property": "electric field gradients and quadrupole couplings", "method": {"name": "r²SCAN", "program": "dft", "known_error": "These runs use's own PAW data, which differ from the ground state's."}, "notes": ["The gradients are for atoms at rest. Vzz is the tensor's principal value of largest size. A coupling is the size of eQVzz/h, for the isotope's tabulated quadrupole moment Q (Stone, IAEA, INDC(NDS)-0833, 2021). A site's number counts its element's sites in the structure's order.", "Spin–orbit coupling is left out, which can move the gradients at and beside Hg. In our tests it moved some heavy elements' by next to nothing, and Bi's in Bi₂Se₃ by over half.", "We haven't compared a gradient at Hg with measurement, so the known error doesn't cover it.", "The remaining notes are on the crystal's structure and ground state.", "The gap of a halide in r²SCAN is typically 25 to 35% too narrow, by our tests.", "With spin–orbit coupling a gap in r²SCAN is usually too narrow, so it needn't be nearer the real one than the gap without."], "structure": {"cell": {"a": 6.377, "c": 7.811}, "sites": [["Rb", "1a", 0, 0, 0], ["Rb", "2d", "1/3", "2/3", 0.3217], ["Ca", "1b", 0, 0, 0.5], ["Hg", "2d", "1/3", "2/3", 0.8271], ["F", "3e", 0.5, 0, 0], ["F", "6i", 0.163, 0.837, 0.6644]], "relaxed_in": "r²SCAN", "starting_structure": "a calculated one from the Alexandria database"}, "values": {"sites": {"Rb1": {"Vzz_1e21_V_per_m2": 0.055, "asymmetry": 0.0, "isotope": "87Rb", "quadrupole_coupling_size_MHz": 0.176, "highest_NQR_line_MHz": 0.088}, "Rb2": {"Vzz_1e21_V_per_m2": -0.086, "asymmetry": 0.0, "isotope": "87Rb", "quadrupole_coupling_size_MHz": 0.279, "highest_NQR_line_MHz": 0.139}, "Ca": {"Vzz_1e21_V_per_m2": -0.059, "asymmetry": 0.0, "isotope": "43Ca", "quadrupole_coupling_size_MHz": 0.059, "highest_NQR_line_MHz": 0.013}, "Hg": {"Vzz_1e21_V_per_m2": 0.35, "asymmetry": 0.0, "Vzz_axis": "along c", "isotope": "201Hg", "quadrupole_coupling_size_MHz": 3.25, "highest_NQR_line_MHz": 1.62}, "F1": {"Vzz_1e21_V_per_m2": 11.0, "asymmetry": 0.0}, "F2": {"Vzz_1e21_V_per_m2": 5.86, "asymmetry": 0.01}}}, "ground_state": {"method": "r²SCAN", "program": "dft", "energy_above_hull_meV_per_atom": 8, "magnetic_order": "none"}, "run_times": {"this_property": ["r²SCAN single point with electric field gradients (15 atoms, 144 k-points): 32 s on 4 vCPUs (Intel Xeon)."]}}